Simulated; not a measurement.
{"formula": "CrF4", "space_group": "C2/c", "property": "dielectric response", "method": {"name": "r²SCAN+U+rVV10 (U = 1 eV on Cr) finite displacements for the vibrations and the Born charges, by forces and Berry phases, and HSE06 perturbation theory for the electronic permittivity, at 0 K, in its magnetic order", "program": "dft", "known_error": "In our tests of this method on magnetic insulators in which HSE06 gave a value, most of them with a U, the electronic permittivity was typically 5% from the measured one (12 crystals, whose mean errors reached 10%), and the static one typically 7% (15, many measured at room temperature, whose mean errors reached 21%), but no tested crystal was made of layers or chains."}, "notes": ["Perturbation theory here doesn't take r²SCAN with spin, so the electronic permittivity is HSE06's, on the same structure.", "The indices and the reflectance, at normal incidence, hold well below the gap and above the vibrations, and the polarisability is by Clausius and Mossotti's relation. A single permittivity is a mean over directions, and the single index and the reflectance follow from the mean electronic permittivity. The principal indices are listed lowest first, and the birefringence is their spread.", "Tensors have x along a and y in the plane of a and b, and a Born tensor is that of the atom at its site's listed position, with a row for each direction of the field. An element's sites are numbered in the structure's order.", "The listed frequencies are harmonic, at Γ and transverse, with each degenerate set given once. Stability away from Γ wasn't calculated.", "The remaining notes are on the crystal's structure and ground state.", "In our tests on five chlorides and bromides, the gap in r²SCAN with a U was up to 1.5 eV too narrow. We have tested no fluoride, whose gap may be several eV too narrow.", "r²SCAN+U+rVV10 can choose the wrong magnetic order, or give one to a crystal that really has none."], "caution": "Some of these results are doubtful; see the notes after them.", "values": {"static_permittivity": 5.38, "electronic_permittivity": 2.69, "ionic_permittivity": 2.69, "refractive_index": 1.64, "principal_refractive_indices": [1.619, 1.642, 1.664], "birefringence": 0.045, "reflectance_below_the_gap": 0.059, "electronic_polarisability_Å3_per_formula_unit": 5.03, "static_permittivity_tensor": [[5.22, 0, 0.07], [0, 5.01, 0], [0.07, 0, 5.9]], "electronic_permittivity_tensor": [[2.75, 0, 0.05], [0, 2.69, 0], [0.05, 0, 2.64]], "born_charges_e": [{"site": "Cr1", "mean": 4.09, "tensor": [[4.14, 0.37, 0.12], [-0.18, 3.91, 0.42], [0.06, -0.28, 4.21]]}, {"site": "Cr2", "mean": 4.11, "tensor": [[4.1, -0.16, 0.02], [0.41, 4.03, -0.48], [0.08, 0.36, 4.2]]}, {"site": "F1", "mean": -1.11, "tensor": [[-0.44, 0, 0.39], [0, -0.5, 0], [0.41, 0, -2.4]]}, {"site": "F2", "mean": -1.27, "tensor": [[-0.54, 0, 0.53], [0, -0.57, 0], [0.57, 0, -2.69]]}, {"site": "F3", "mean": -0.85, "tensor": [[-0.74, 0.46, -0.26], [0.49, -1.21, 0.41], [-0.22, 0.31, -0.6]]}, {"site": "F4", "mean": -1.23, "tensor": [[-1.54, -0.88, -0.29], [-0.89, -1.48, -0.33], [-0.3, -0.38, -0.66]]}, {"site": "F5", "mean": -1.29, "tensor": [[-1.65, -1.0, -0.28], [-1.0, -1.57, -0.34], [-0.27, -0.3, -0.66]]}, {"site": "F6", "mean": -0.78, "tensor": [[-1.34, 0.34, -0.06], [0.46, -0.6, 0.01], [-0.08, 0.03, -0.4]]}, {"site": "F7", "mean": -1.19, "tensor": [[-0.55, 0.01, 0.47], [-0.01, -0.49, 0.04], [0.45, 0.04, -2.53]]}, {"site": "F8", "mean": -0.86, "tensor": [[-1.32, 0.6, 0], [0.6, -0.85, -0.05], [-0.04, 0.04, -0.41]]}, {"site": "F9", "mean": -0.8, "tensor": [[-0.61, 0.43, -0.2], [0.29, -1.2, 0.4], [-0.17, 0.36, -0.6]]}], "infrared_active_frequencies_cm-1": [100, 108, 109, 113, 115, 130, 133, 135, 144, 159, 179, 180, 184, 190, 191, 198, 204, 219, 223, 229, 243, 247, 257, 261, 265, 276, 283, 288, 296, 301, 307, 311, 320, 347, 350, 353, 358, 372, 388, 475, 480, 483, 496, 501, 509, 527, 536, 598, 601, 736, 741, 742, 749, 772, 777, 785, 799], "permittivity_that_each_adds": [0.0, 0.0, 0.0, 0.0, 0.0, 0.02, 0.02, 0.01, 0.01, 0.0, 0.0, 0.0, 0.07, 0.07, 0.01, 0.02, 0.01, 0.02, 0.04, 0.01, 0.04, 0.01, 0.02, 0.02, 0.08, 0.06, 0.11, 0.0, 0.07, 0.23, 0.06, 0.0, 0.01, 0.01, 0.02, 0.02, 0.01, 0.06, 0.0, 0.0, 0.04, 0.03, 0.23, 0.43, 0.01, 0.26, 0.21, 0.01, 0.01, 0.08, 0.12, 0.07, 0.0, 0.01, 0.02, 0.02, 0.01], "other_optical_frequencies_cm-1": [66, 67, 72, 93, 100, 106, 115, 121, 127, 146, 152, 154, 158, 171, 175, 176, 180, 191, 192, 196, 213, 223, 226, 236, 245, 246, 262, 269, 278, 293, 296, 298, 303, 305, 312, 330, 342, 350, 361, 367, 397, 414, 422, 423, 494, 496, 496, 501, 513, 585, 591, 618, 737, 738, 745, 748, 770, 775, 797, 822], "highest_polar_longitudinal_frequency_cm-1": 831}, "structure": {"cell": {"a": 14.182, "b": 9.485, "c": 7.118, "beta": 102.51}, "sites": [["Cr", "8f", 0.0028, 0.2398, 0.4971], ["Cr", "8f", 0.1913, 0.4978, 0.6156], ["F", "4e", 0, 0.3174, 0.25], ["F", "4e", 0, 0.8222, 0.25], ["F", "8f", 0.0664, 0.1008, 0.103], ["F", "8f", 0.0669, 0.4106, 0.6058], ["F", "8f", 0.109, 0.3503, -0.0011], ["F", "8f", 0.1143, 0.1683, 0.5101], ["F", "8f", 0.1855, 0.4298, 0.3617], ["F", "8f", 0.2098, 0.0976, 0.8906], ["F", "8f", 0.2443, 0.346, 0.7133]], "relaxed_in": "r²SCAN+U+rVV10 (U = 1 eV on Cr)", "starting_structure": "a measured one from the Crystallography Open Database"}, "ground_state": {"method": "r²SCAN+U+rVV10", "program": "dft", "energy_above_hull_meV_per_atom": 0, "magnetic_order": "antiferromagnetic"}, "notes_on_the_results": {"notes": ["Of the 2.69 that the ions add to the mean permittivity, 0.43 comes from the vibration at 501 cm⁻¹ (kinetic energy 81% F and 19% Cr), 0.26 from that at 527 cm⁻¹ (90% F and 10% Cr) and 0.23 from that at 301 cm⁻¹ (72% F and 28% Cr). The lowest vibration that adds 0.1 or more is at 283 cm⁻¹ (58% F and 42% Cr), and adds 0.11. The polar vibrations' mean frequency, weighted by what each adds and taken over inverse squares, is 351 cm⁻¹. That leaves out those under 184 cm⁻¹, which together add only 0.06.", "The lowest optical vibration's kinetic energy is 54% F and 46% Cr, and the highest one's 63% F and 37% Cr.", "Where the gap without exact exchange is narrow or closed, as it is here, HSE06's electronic permittivity can be far off.", "The structure's symmetry forbids piezoelectricity.", "For comparison, the crystal was relaxed again and calculated wholly in PBEsol, with a U of 2.8 eV on Cr, without dispersion forces. Its volume there is 22.5% larger. Its gap on the k-mesh is then 1.19 eV. That gives a mean electronic permittivity of 2.60 and a static one of 4.54, with the lowest vibration at 22 cm⁻¹. That relaxation, and any run in PBEsol with phonons or Berry phases, count in this record's times, but not in its values.", "The remaining notes are on the crystal's structure and ground state.", "Its volume ends 6% smaller than in the measured structure from which it began. The calculation leaves out thermal and zero-point expansion."]}, "run_times": {"this_property": ["r²SCAN+U+rVV10 finite-difference Γ-point phonons with their ground state (40 atoms, 60 k-points, spin-polarised): 87 min on 16 vCPUs (AMD EPYC).", "r²SCAN+U+rVV10 single point with Berry-phase polarisation, 61 runs (40 atoms, 150 k-points, spin-polarised): 97 s to 3.9 min each on 16 vCPUs (AMD EPYC), summing to 3.3 h.", "HSE06 single point (40 atoms, 24 k-points, spin-polarised): 23 min on 16 vCPUs (AMD EPYC).", "HSE06 DFPT permittivity and Born charges with their ground state (40 atoms, 24 k-points, further k-points of its own for the field's response, spin-polarised): 25 min on 32 vCPUs (AMD EPYC).", "PBEsol+U single point, 2 runs (40 atoms, 24 k-points, spin-polarised): 18 s each on 16 vCPUs (AMD EPYC).", "PBEsol+U search for the lowest filling of the orbitals (40 atoms, 6 k-points, spin-polarised, light settings): 2.2 min on 4 vCPUs (AMD EPYC).", "PBEsol+U relaxation, 3 runs (40 atoms, spin-polarised): from 21 s (24 k-points, 2 steps) to 60 s (24 k-points, 11 steps) on 16 vCPUs (AMD EPYC), summing to 2.1 min.", "PBEsol+U single point with band energies, 2 runs (40 atoms, 75 k-points, spin-polarised): 88 s (bands at 100 k-points) and 1.7 min (bands at 120 k-points) on 16 vCPUs (AMD EPYC).", "PBEsol+U DFPT Γ-point phonons, permittivity and Born charges with their ground state (40 atoms, 45 k-points, further k-points of its own for the field's response, spin-polarised): 31 min on 16 vCPUs (AMD EPYC).", "Together these used 106 vCPU-hours."]}}